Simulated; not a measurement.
{"formula": "FeRu2Ir3", "space_group": "P2_1/m", "property": "relaxed structure and formation energy", "method": {"name": "r²SCAN", "program": "dft", "known_error": "On magnetic metals in our tests, it missed measured formation enthalpies by 0.08 eV per atom and volumes by 2% on average. Its competing phases and elements may have used any of our builds. Put on one zero, their energies agreed within 0.13 meV per atom in nine of ten, but about one magnetic run in fifty ended in another state."}, "notes": ["A learned potential took the relaxation's first steps, and DFT finished it. No distortion of lower symmetry was looked for, except any that an order of spins or orbitals brings, so the crystal may be unstable against one.", "The values with spin–orbit coupling rest on a further run, with no atom moved and the spins started along c. All the others leave it out.", "The hull is built from a list of measured and predicted phases of these elements, in the same method. Most of those were relaxed by a learned potential and then loosely by DFT, which in a few left the potential's cell as it was.", "In our tests the cohesive energies of 22 transition metals missed by 0.4 eV per atom on average, and a compound carries its elements' errors in proportion.", "The states at the Fermi level are averaged over about 0.1 eV.", "A label such as Ru1 counts that element's sites, in the structure's order.", "The formation energy is relative to ferromagnetic bcc Fe, hcp Ru and fcc Ir.", "Our list of phases has no other structure of this formula, so none was compared.", "r²SCAN puts the magnetic metals Cr, Fe and Co too low in energy beside many of their compounds, so one that has been made can seem unstable, most of all where that element is among its competing phases. In our tests, the formation energies of CoSb, Co₂P, Zr₂Co, HfCo₂, FeGe, FeSi and Cr₃Si lay about 0.1 to 0.2 eV per atom above measured ones, but those of Pt's alloys with Cr or Fe (CrPt₃, FePt, FePt₃ and Fe₃Pt) lay about as far below.", "r²SCAN can give a metal moments that are too large, or that the real one lacks, and can choose the wrong order."], "values": {"formation_energy_eV_per_atom": -0.024, "energy_above_hull_meV_per_atom": 77, "cohesive_energy_eV_per_atom": 6.46, "band_gap_eV": 0.0, "states_at_fermi_level_per_eV_per_atom": 0.94, "unenhanced_sommerfeld_coefficient_mJ_per_K2_per_mol_of_atoms": 2.22, "density_g_per_cm3": 16.91, "volume_Å3_per_atom": 13.66, "magnetic_order": "antiferromagnetic", "kind_of_order_is_decided_in_this_method": true, "net_moment_μB_per_formula_unit": 0.0, "formation_energy_with_spin_orbit_eV_per_atom": -0.031, "band_gap_with_spin_orbit_eV": 0.0, "states_at_fermi_level_with_spin_orbit_per_eV_per_atom": 0.95, "dimensions_of_bonding": 3, "is_polar": false, "nearest_neighbours_Å": {"Ru–Ir": 2.64, "Fe–Ir": 2.65, "Ir–Ir": 2.68}, "neighbours": {"Fe": "7 Ir at 2.65 to 2.70 Å and 5 Ru (1 at 2.67, 2 at 2.69 and 2 at 2.70 Å) [cuboctahedron]", "Ru1": "7 Ir at 2.64 to 2.73 Å, 2 Ru at 2.65 Å and 3 Fe (1 at 2.67 and 2 at 2.69 Å) [cuboctahedron]", "Ru2": "8 Ir at 2.64 to 2.71 Å, 2 Ru at 2.65 Å and 2 Fe at 2.70 Å [cuboctahedron]", "Ir1": "4 Ir (2 at 2.68 and 2 at 2.69 Å), 5 Ru (3 at 2.68 and 2 at 2.69 Å) and 3 Fe (2 at 2.68 and 1 at 2.70 Å) [cuboctahedron]", "Ir2": "5 Ru (1 at 2.64, 2 at 2.68 and 2 at 2.70 Å), 2 Fe at 2.67 and 2.70 Å and 5 Ir (2 at 2.68 and 3 at 2.71 Å) [cuboctahedron]", "Ir3": "5 Ru at 2.64 to 2.73 Å, 2 Fe at 2.65 Å and 5 Ir at 2.71 Å [cuboctahedron]"}, "shortest_distances_of_other_pairs_Å": {"Fe–Fe": 3.79}, "lowest_mixture_of_other_formulas": [{"formula": "RuIr", "space_group": "Pmma", "share_of_atoms": 0.667, "formation_energy_eV_per_atom": -0.052, "structure_is_from": "our own calculations"}, {"formula": "FeIr", "space_group": "Pm-3m", "share_of_atoms": 0.333, "formation_energy_eV_per_atom": -0.2, "structure_is_by_analogy": true}], "energy_above_that_mixture_meV_per_atom": 77}, "structure": {"cell": {"a": 5.372, "b": 3.787, "c": 8.059, "beta": 90.38}, "sites": [["Fe", "2e", 0.1287, 0.25, 0.2506], ["Ru", "2e", 0.1222, 0.25, 0.5813], ["Ru", "2e", 0.6237, 0.25, 0.92], ["Ir", "2e", 0.1233, 0.25, 0.9152], ["Ir", "2e", 0.6255, 0.25, 0.2481], ["Ir", "2e", 0.6308, 0.25, 0.5838]], "relaxed_in": "r²SCAN", "before_relaxation": {"source": "a calculated one from the Alexandria database", "space_group": "P2_1/m", "cell": {"a": 5.396, "b": 3.81, "c": 8.109, "beta": 90.23}, "sites": [["Fe", "2e", 0.1289, 0.25, 0.2512], ["Ru", "2e", 0.1208, 0.25, 0.5822], ["Ru", "2e", 0.6254, 0.25, 0.9189], ["Ir", "2e", 0.1219, 0.25, 0.9154], ["Ir", "2e", 0.6254, 0.25, 0.2481], ["Ir", "2e", 0.6306, 0.25, 0.5842]]}}, "run_times": {"relaxation_and_ground_state": ["The learned potential PET-OMat, first guess at the structure, which DFT may not use (12 atoms): 10 s on 4 vCPUs (AMD EPYC).", "r²SCAN single point, 2 runs (12 atoms): 37 s (60 k-points, spin-polarised) and 40 s (210 k-points, light settings) on 4 vCPUs (Intel Xeon).", "r²SCAN single point, 17 runs (spin-polarised): from 14 s (12 atoms, 210 k-points, light settings) to 2.4 min (24 atoms, 264 k-points) on 16 vCPUs (Intel Xeon), summing to 12 min.", "r²SCAN relaxation, 3 runs (spin-polarised): from 53 s (12 atoms, 252 k-points, 6 steps) to 1.9 min (24 atoms, 264 k-points, 4 steps) on 16 vCPUs (Intel Xeon), summing to 3.8 min.", "r²SCAN single point with band energies (24 atoms, 264 k-points, bands at 193 k-points, spin-polarised): 3.0 min on 16 vCPUs (Intel Xeon).", "r²SCAN single point with density of states (24 atoms, 72 k-points, 576-point k-mesh for the density of states, spin-polarised): 1.7 min on 16 vCPUs (Intel Xeon).", "r²SCAN+SOC single point with density of states (24 atoms, 72 k-points, 576-point k-mesh for the density of states): 6.6 min on 16 vCPUs (Intel Xeon).", "Together these used 7.5 vCPU-hours."]}}